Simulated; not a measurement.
{"formula": "BaV6O11", "space_group": "P6_3/mmc", "property": "relaxed structure and ground state", "method": {"name": "r²SCANh", "program": "dft", "in_general": "The crystal is relaxed with density functional theory in a plane-wave PAW code, using r²SCANh, a hybrid of r²SCAN with a tenth of exact exchange, with spin. DFT starts from a learned potential's guess (PET-MAD or PET-OMat) where that lies near the starting structure, and from the starting structure too where the guess goes far. A few collinear magnetic orders are tried wherever a moment survives, and the relaxation keeps the starting symmetry unless such an order lowers it. All this is at 0 K, for perfectly ordered crystals, without zero-point energy, spin–orbit coupling, a Hubbard U or long-range dispersion forces. Here r²SCAN relaxes each crystal first and searches its magnetic orders. r²SCANh then relaxes it again on a coarser k-mesh, and its energy is corrected to the usual mesh by the change that r²SCAN shows between the two. That leaves an error of about 2 meV per atom in an insulator, and up to 20 in a metal. Where both functionals give a crystal no moments and a gap of over 0.15 eV, and r²SCAN shows that the coarser mesh displaces its structure, that is corrected in the same way."}, "caution": "Some of these results are doubtful; see the notes after them.", "values": {"volume_Å3_per_atom": 10.8, "density_g_per_cm3": 5.29, "band_gap_eV": 1.02, "least_direct_gap_eV": 1.02, "magnetic_order": "ferromagnetic", "net_spin_moment_μB_per_formula_unit": 10.0, "largest_atomic_spin_moment_μB": 1.48}, "structure": {"cell": {"a": 5.814, "c": 13.283}, "sites": [["Ba", "2c", "1/3", "2/3", 0.25], ["V", "2d", "1/3", "2/3", 0.75], ["V", "4e", 0, 0, 0.147], ["V", "6g", 0.5, 0, 0], ["O", "4f", "1/3", "2/3", 0.5842], ["O", "6h", 0.8512, 0.7024, 0.25], ["O", "12k", 0.1737, 0.3474, 0.0772]], "relaxed_in": "r²SCANh", "starting_structure": "a calculated one from the Materials Project", "before_relaxation": {"space_group": "P6_3/mmc", "cell": {"a": 5.818, "c": 13.258}, "sites": [["Ba", "2c", "1/3", "2/3", 0.25], ["V", "2d", "1/3", "2/3", 0.75], ["V", "4e", 0, 0, 0.1467], ["V", "6g", 0.5, 0, 0], ["O", "4f", "1/3", "2/3", 0.5859], ["O", "6h", 0.8505, 0.701, 0.25], ["O", "12k", 0.1703, 0.3406, 0.0788]]}}, "notes_on_the_results": {"notes": ["Relaxed BaV₆O₁₁: space group P6_3/mmc, 36 atoms in the primitive cell, 10.80 Å³ per atom, 5.29 g/cm³", "Neighbours: Ba has 12 O (6 at 2.80 and 6 at 2.91 Å) [BaO₁₂ anticuboctahedron]. V1 has 5 O (3 at 1.86 and 2 at 2.20 Å) [VO₅ trigonal bipyramid]. V2 has 6 O (3 at 1.98 and 3 at 2.03 Å) [VO₆ octahedron, angles 79 to 100°]. V3 has 6 O (4 at 1.94 and 2 at 2.02 Å) [VO₆ octahedron, angles 85 to 95°]. O1 has 4 V (3 at 2.02 and 1 at 2.20 Å). O2 has 3 V (1 at 1.86 and 2 at 2.03 Å) and 2 Ba at 2.91 Å. O3 has 3 V (2 at 1.94 and 1 at 1.98 Å) and 1 Ba at 2.80 Å. The shortest V–V distance is 2.74 Å and Ba–V 3.36 Å.", "Formation energy: −2.890 eV per atom, from bcc Ba (space group Im-3m), bcc V (space group Im-3m) and O₂ molecules.", "Magnetism: ferromagnetic, with a net moment of 10.00 μB per formula unit (μ₀M = 0.599 T). The moments within atomic spheres, whose radii are about 0.4 of each atom's shortest bond and so grow with it, are V1 1.46; V2 1.48; V3 1.43 and 0.98; O3 −0.03 μB. r²SCAN searched the magnetic orders from 11 collinear starts, and its best with opposed spins was then relaxed in r²SCANh too. In r²SCANh that lies 10.6 meV per V above parallel spins. r²SCAN ranked the orders without a gap, which changes the couplings, so an order that wasn't tried in r²SCANh may lie lower. In r²SCAN itself, the best order with opposed spins lies 21 meV per V above parallel spins.", "The d or f electrons can settle in several states. Started from orbitals that a U had ordered, they end 12 meV per atom lower than from the usual start, before r²SCANh moves any atom, and that state is given. The U itself isn't in the result.", "This state strains the crystal by up to 0.2% and shifts atoms by up to 0.06 Å, which is averaged out in the structure above. Before that averaging, 2/3 of V3 has 6 O (2 at 1.92, 2 at 1.93 and 2 at 1.99 Å) and 1/3 has 6 O (2 at 1.96, 2 at 1.98 and 2 at 2.07 Å); V2 has 6 O at 1.95 to 2.05 Å.", "r²SCANh began from r²SCAN's result, and ran on a coarser k-mesh. r²SCAN makes this crystal a metal, unlike r²SCANh, so it can't correct the energy for that mesh, which may leave it off by a few meV per atom.", "r²SCAN had relaxed the crystal to 10.71 Å³ per atom.", "Band gap (r²SCANh): 1.02 eV, direct, at a point near k = (0.33, 0.21, 0.12). Both edges belong to the majority spin. Here k is in the reciprocal axes of the conventional cell. On this structure r²SCAN has no gap."]}, "run_times": {"this_calculation": ["The learned potential PET-OMat, first guess at the structure, which DFT may not use (36 atoms): 14 s on 4 vCPUs (Intel Xeon).", "r²SCAN single point, 2 runs (36 atoms): 17 s (75 k-points, light settings) and 28 s (32 k-points, spin-polarised) on 4 vCPUs.", "r²SCAN single point, 14 runs (36 atoms, spin-polarised): from 8 s (75 k-points, light settings) to 11 min (252 k-points) on 16 vCPUs, summing to 29 min.", "r²SCAN relaxation, 2 runs (36 atoms, 147 k-points, spin-polarised): 32 s (6 steps) and 82 s (8 steps) on 16 vCPUs (AMD EPYC).", "r²SCAN single point, 3 runs (spin-polarised, light settings): from 92 s (36 atoms, 75 k-points) to 13 min (72 atoms, 50 k-points) on 16 vCPUs, summing to 21 min.", "r²SCAN+U single point, 2 runs (36 atoms): 36 s (50 k-points, light settings) and 93 s (32 k-points, spin-polarised) on 4 vCPUs (Intel Xeon).", "r²SCAN+U single point (72 atoms, 25 k-points, spin-polarised, light settings): 4.3 min on 16 vCPUs (Intel Xeon).", "r²SCAN+U search for the lowest filling of the orbitals, 2 runs (36 atoms, 18 k-points, spin-polarised, light settings): 16 s to 8.1 min each on 16 vCPUs.", "r²SCAN+U single point, 14 runs (36 atoms, spin-polarised): from 9 s (32 k-points, light settings) to 4.5 min (147 k-points) on 16 vCPUs, summing to 15 min.", "r²SCANh single point, 3 runs (36 atoms, 50 k-points, spin-polarised): 14 to 98 min each on 32 vCPUs, summing to 2.2 h.", "PBEsol+U single point, 2 runs (36 atoms, 18 k-points, spin-polarised): 45 to 89 s each on 4 vCPUs (Intel Xeon).", "PBEsol+U search for the lowest filling of the orbitals, 2 runs (36 atoms, 18 k-points, spin-polarised, light settings): 4.5 to 8.9 min each on 16 vCPUs (AMD EPYC).", "PBEsol+U single point (36 atoms, 18 k-points, spin-polarised): 27 s on 4 vCPUs (Intel Xeon).", "PBEsol+U single point (36 atoms, 18 k-points, spin-polarised): 27 s on 16 vCPUs (AMD EPYC).", "r²SCANh single point, 2 runs (36 atoms, spin-polarised): 3.1 min (50 k-points) and 3.6 min (48 k-points) on 32 vCPUs (Intel Xeon).", "r²SCANh relaxation, 2 runs (36 atoms, 50 k-points, spin-polarised): 69 min (10 steps) and 6.3 h (11 steps) on 32 vCPUs (AMD EPYC).", "r²SCAN single point with band energies, 2 runs (36 atoms, 240 k-points, spin-polarised): 1.8 min (bands at 5 k-points) and 4.7 min (bands at 187 k-points) on 16 vCPUs (AMD EPYC).", "r²SCANh single point with band energies (36 atoms, 48 k-points, bands at 7 k-points, spin-polarised): 4.6 min on 32 vCPUs (Intel Xeon).", "Together these used 342 vCPU-hours."]}}